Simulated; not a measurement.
{"formula": "LaBiO4", "space_group": "C2/c", "property": "point defect", "of": {"defect": "interstitial La"}, "method": {"name": "HSE06 supercell at one k-point, with the atoms held where r²SCAN left them after a search in PBEsol, and corrected for its size", "program": "VASP 6.6.1, with our DFT code for the band gap and the permittivities, and pydefect 0.10.1 for the correction", "known_error": "This sort of defect wasn't checked systematically, but donors' levels deeper than 0.1 eV were 0.3 eV from measured ones on average, and anion vacancies' 0.5 eV."}, "notes": ["Charges from +3 to +1 were calculated, in a supercell of 60 atoms whose images lie 10.5 Å apart. There, at one mean-value k-point, away from Γ, VASP relaxed eight defect structures with PBEsol, and then, with r²SCAN, the best at each charge that the defect held. A relaxation stops, often at its first step in the second functional, once it is predicted to gain under 4 meV more in the first or 8 meV in the second, and that gain is counted. One that runs out of steps may have up to 50 meV left. The size correction (after Kumagai and Oba) uses a static permittivity of 14 to 22 by axis.", "Only its likeliest places were calculated, so a lower one may have been missed. Only the nearest neighbours are listed, so longer bonds may be left out.", "In such a compound of Bi, HSE06's gap may be too wide as well as too narrow, and the levels' depths err with it.", "The remaining notes are on the crystal's structure and ground state.", "The gap in r²SCAN is typically 20 to 30% too narrow, by our tests."], "caution": "Some of these results are doubtful; see the notes after them.", "structure": {"cell": {"a": 7.433, "b": 11.575, "c": 5.333, "beta": 128.98}, "sites": [["La", "4e", 0, 0.139, 0.25], ["Bi", "4e", 0, 0.5952, 0.25], ["O", "8f", 0.159, 0.2882, 0.6624], ["O", "8f", 0.2306, 0.4706, 0.2215]], "relaxed_in": "r²SCAN", "starting_structure": "a calculated one from the Open Quantum Materials Database"}, "values": {"host_band_gap_eV": 2.45, "stable_charges": null, "transition_levels": [{"charges": "+3/+1", "above_valence_band_eV": null, "below_conduction_band_eV": null}, {"charges": "+1/0", "above_valence_band_eV": null, "below_conduction_band_eV": null}]}, "ground_state": {"method": "r²SCAN", "program": "our DFT code", "energy_above_hull_meV_per_atom": 18, "magnetic_order": "none"}, "notes_on_the_results": {"notes": ["VASP then ran HSE06 on two of the defect's structures and on the perfect cell, with the atoms held. Those are the states that were stable in r²SCAN or might become so, with any other spin that lay lowest in PBEsol but that neither of the two could hold, and the hybrid hasn't tested any other charge. The valence-band top is the perfect cell's highest level, moved by r²SCAN's step from its k-point to the true top, and the gap of 2.5 eV is HSE06's by our DFT code. These values leave out spin–orbit coupling, which widens the ground state's gap by 0.03 eV.", "The study in r²SCAN has these doubts. No charge more negative than +1 was calculated. The defect may rearrange again to take more carriers, so which of those are stable isn't known. The hybrid ran only on its structures, so a level beside a charge of 0 isn't settled here either.", "As the Fermi level rises through the gap, the defect's charge seems to go from +3 to +1, then 0. (+3/+1) isn't settled: at a charge of +2, the search for a trapped electron found only one that has at most a quarter of its orbital on any one atom, and whose depth this method can't give. Such a carrier can still be a small polaron that one atom shares with its neighbours. By r²SCAN or r²SCAN+rVV10, with the self-interaction taken out, most that we examined had over two thirds of their orbital on seven atoms. Whatever that state's energy, the charges +3 and +1 cross 1.84 eV above the valence-band top and 0.61 eV below the conduction-band bottom. The charge of +1 may not be stable at all, since the state at a charge of +2 may lie lower. (+1/0) is shallow: no supercell had that charge, and a hydrogen-like model with a calculated band mass of 0.44 free-electron masses binds it by roughly 0.02 eV. No negative state was found to be stable in the gap.", "Counting from the valence-band top, the study from r²SCAN's energies, in the same gap, has (+3/+1) unsettled at 1.86 eV; (+1/0) shallow, about 0.02 eV from the conduction-band bottom by a hydrogen-like model. Not all of that study's levels are settled.", "At a charge of +3, it has 6 O at 2.30 to 2.45 Å. At a charge of +1, it has 7 O at 2.28 to 2.72 Å.", "Where La has a partly filled d or f shell, its levels are less sure, since its structures and spins come from semilocal functionals, and a hybrid too can misplace such a shell. No run was made at a charge of 0, so a deeper state there isn't ruled out. No run was made at a negative charge, since the search stops where PBEsol shows no level of the defect's own for more electrons, so such a state isn't ruled out.", "The remaining notes are on the crystal's structure and ground state.", "The crystal lies 18 meV per atom above another structure of this formula, one from our own calculations in space group P2_1/c."]}, "run_times": {"this_property": ["Our DFT code, r²SCAN single point (12 atoms, 48 k-points): 10 s on 4 vCPUs (AMD EPYC).", "Our DFT code, HSE06 single point with band energies (12 atoms, 90 k-points, bands at 1 k-point): 98 s on 16 vCPUs (AMD EPYC).", "Our DFT code, r²SCAN single point with band energies (12 atoms, 128 k-points, bands at 4 k-points): 13 s on 4 vCPUs (AMD EPYC).", "Our DFT code, r²SCAN DFPT Γ-point phonons, permittivity and Born charges with their ground state (12 atoms, 90 k-points, further k-points of its own for the field's response): 91 s on 16 vCPUs (AMD EPYC).", "pydefect, finite-size charge corrections, 18 runs: 2 to 5 s each on 4 vCPUs, summing to 48 s.", "Its runs, timed or not, include those on the perfect crystal, and the semilocal search for the defect's structures."]}}